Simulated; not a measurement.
{"formula": "Ti3VRu4", "space_group": "Pmmm", "property": "magnetic ground state among collinear orders", "method": {"name": "r²SCAN", "program": "dft", "known_error": "On metals of V to Ni other than oxides and halides in our tests, it told rightly whether a magnet has a net moment or is an antiferromagnet in 82 of 96, made strong magnets' net moments 14% too large on average, and gave moments to 13 of 22 that have no magnetic order. Its competing phases and elements may have used any of our builds. Put on one zero, their energies agreed within 0.13 meV per atom in nine of ten, but about one magnetic run in fifty ended in another state."}, "notes": ["The moments are spins alone, and a site's is that within a sphere whose radius is about 0.4 of its atom's shortest bond.", "Plain r²SCAN's moments in the antiferromagnetic metals that we tested were about right where the measured ones are large, but 1 to 2 μB too high where those are about 2 μB or less. Plain r²SCAN also gives moments, small or large, to many metals that have no magnetic order."], "caution": "Some of these results are doubtful; see the notes after them.", "structure": {"cell": {"a": 3.053, "b": 4.307, "c": 8.616}, "sites": [["Ti", "1a", 0, 0, 0], ["Ti", "2r", 0, 0.5, 0.2542], ["V", "1c", 0, 0, 0.5], ["Ru", "1f", 0.5, 0.5, 0], ["Ru", "1h", 0.5, 0.5, 0.5], ["Ru", "2s", 0.5, 0, 0.2524]], "relaxed_in": "r²SCAN", "starting_structure": "a calculated one from the Alexandria database"}, "values": {"magnetic_order": "antiferromagnetic", "kind_of_order_is_decided_in_this_method": true, "net_moment_μB_per_formula_unit": 0.0, "site_moments_μB": {"V": [0.84, -0.84]}, "list_of_orders": [{"order": "the ground state's order (spins opposed in none of the V–V pairs at 3.05 Å, all at 4.31 Å and all at 8.62 Å)", "energy_meV_per_magnetic_atom": -20}, {"order": "spins opposed in none of the V–V pairs at 3.05 Å, all at 4.31 Å and none at 8.62 Å", "energy_meV_per_magnetic_atom": -13.5}, {"order": "spins opposed in none of the V–V pairs at 3.05 Å, all at 4.31 Å and half at 8.62 Å", "energy_meV_per_magnetic_atom": -12.7}, {"order": "spins opposed in half of the V–V pairs at 3.05 Å, all at 4.31 Å and none at 8.62 Å", "energy_meV_per_magnetic_atom": -8.9}, {"order": "parallel spins (0.4 μB on V)", "energy_meV_per_magnetic_atom": 0}, {"order": "spins opposed in all of the V–V pairs at 3.05 Å, none at 4.31 Å and all at 8.62 Å (0.6 μB on V)", "energy_meV_per_magnetic_atom": 3.5}]}, "ground_state": {"method": "r²SCAN", "program": "dft", "energy_above_hull_meV_per_atom": 11}, "notes_on_the_results": {"notes": ["By their coarse meshes of k-points, the list's energies can be several meV off.", "Spins are parallel out to 3.05 Å, and opposed in all of the V–V pairs at 4.31 Å and in all at 5.28 Å. The spins form alternating (011) layers, 3.9 Å apart.", "This is the lowest state found from 12 collinear starts. The list's distances and energies, per V, are from rougher runs with fewer k-points, on the structure relaxed from parallel spins. With the two compared states relaxed and with the full k-points, this state lies 18.2 meV per V below parallel spins. The list leaves out further states, from −0.6 up."]}}